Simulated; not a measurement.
{"formula": "I", "space_group": "Cmce", "property": "sound speeds, the Debye temperature, and rough estimates of the thermal conductivity", "method": {"name": "Christoffel's equation for sound, starting from the crystal as relaxed in r²SCAN", "program": "VASP 6.6.1", "run_in": "r²SCAN", "by_quantity": ["Debye temperature, longitudinal speed of sound, transverse speed of sound: r²SCAN, from the elastic constants"], "in_general": "The elastic constants, from strained cells in the ground state's own method, give the speeds and the Debye temperature. Cahill's model gives the conductivity of a glass, and Slack's formula a rough one for the crystal, with no scattering calculated and the anharmonicity guessed from Poisson's ratio. In our test on 51 measured crystals, with r²SCAN's elastic constants, Slack's was typically off by a factor of 2.6, either way. The ground state's own program gives the stresses. Our own scripts fit the elastic constants to them, and apply the published formulas."}, "caution": "Some of these results are doubtful; see the notes after them.", "structure": {"cell": {"a": 7.745, "b": 4.631, "c": 9.851}, "sites": [["I", "8f", 0, 0.1556, 0.1201]], "relaxed_in": "r²SCAN", "starting_structure": "a measured one from the Crystallography Open Database"}, "values": {"longitudinal_sound_speed_of_a_polycrystal_in_km/s": 1.92, "shear_sound_speed_of_a_polycrystal_in_km/s": 1.14, "Debye_mean_of_the_sound_speeds_in_km/s": 1.1, "highest_sound_speed_in_any_direction_in_km/s": 3.04, "lowest_sound_speed_in_any_direction_in_km/s": 0.67, "acoustic_impedance_of_a_polycrystal_in_MRayl": 9.2, "Debye_temperature_from_the_elastic_constants_in_K": 93, "least_lattice_thermal_conductivity_at_300_K_by_Cahill's_model_in_W/(m_K)": 0.19, "lattice_thermal_conductivity_at_300_K_by_Slack's_formula_in_W/(m_K)": 0.8}, "notes_on_the_results": {"notes": ["Sound, from the elastic constants by VASP's r²SCAN: in a polycrystal 1.92 km/s lengthwise and 1.14 in shear, from a bulk modulus of 9.3 GPa, a shear modulus of 6.2 GPa and a density of 4.77 g/cm³. Its acoustic impedance is 9.2 MRayl.", "The three waves' speeds in km/s are 1.46, 0.93 and 0.67 along a; 2.14, 1.91 and 0.93 along b; 2.67, 2.14 and 0.67 along c. Over all directions they range from 0.67 to 3.04.", "Debye temperature: 93 K, from a mean speed of 1.10 km/s, which is over the single crystal's directions and weights the slowest waves most.", "Cahill's model gives 0.19 W/(m K) at 300 K for the conductivity that its lattice would have as a glass, which is roughly the least that it could have.", "Slack's formula gives 0.8 W/(m K) at 300 K, for 4 atoms in the primitive cell and a Grüneisen parameter of 1.39, which is only guessed from Poisson's ratio, 0.23. No scattering of phonons was calculated.", "Its strongest bonds join up in one direction at most, so the forces between its chains, molecules, ions or lone atoms set most of its speeds. Vibrations, which are left out, would soften those forces. Cahill's model counts every atom, and so can be too high for a crystal of stiff molecules. r²SCAN has no long-range dispersion forces, so any speed that rests on contacts between neutral layers, chains or molecules is unsure."], "on_the_method": {"caveats": ["Its strongest bonds join up in one direction at most, so the forces between its chains, molecules, ions or lone atoms set most of its speeds. Vibrations, which are left out, would soften those forces. Cahill's model counts every atom, and so can be too high for a crystal of stiff molecules. r²SCAN has no long-range dispersion forces, so any speed that rests on contacts between neutral layers, chains or molecules is unsure."]}}, "run_times": {"this_calculation": ["The learned potential PET-OMat, finite-difference Hessian to precondition DFT's relaxation, 7 runs (4 atoms): 8 to 11 s each on 4 vCPUs (AMD EPYC), summing to 68 s.", "VASP, r²SCAN relaxation in a fixed cell for the elastic constants, 6 runs (4 atoms, 147 k-points): from 57 s (2 steps) to 3.2 min (5 steps) on 16 vCPUs, summing to 9.8 min.", "VASP, r²SCAN relaxation in a fixed cell for the elastic constants (4 atoms, 147 k-points, 1 step): 46 s on 4 vCPUs (AMD EPYC).", "Together these used 2.7 vCPU-hours."]}}